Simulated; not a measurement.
{"formula": "RbMnNpS4", "space_group": "P2_1/m", "property": "magnetic ground state among collinear orders", "method": {"name": "r²SCAN+rVV10", "program": "dft", "known_error": "On compounds of Ce, Yb and the actinides in our tests, it told rightly whether a magnet has a net moment or is an antiferromagnet in 29 of 41, and gave moments to 30 of 43 that have no magnetic order."}, "notes": ["The moments are spins alone, and a site's is that within a sphere whose radius is about 0.4 of its atom's shortest bond.", "A label such as S1 counts that element's sites, in the structure's order.", "The values with spin–orbit coupling rest on a further run, with no atom moved and the spins started along c. All the others leave it out. A small change in an actinide's spin doesn't show that the coupling matters little.", "The polarisation is averaged over about 0.1 eV.", "A partly filled 5f shell has several states in r²SCAN, and a calculation can end in one that is up to 0.1 eV per atom above the lowest, with another gap and another ranking of the magnetic orders.", "The moments on neptunium are the spins alone, without the orbital moment, which opposes the spin and is usually as large or larger. The real moments on neptunium, and their order, may be quite different, or they may vanish.", "r²SCAN+rVV10 can give a metal moments that are too large, or that the real one lacks, and can choose the wrong order."], "caution": "Some of these results are doubtful; see the notes after them.", "structure": {"cell": {"a": 6.425, "b": 6.272, "c": 9.091, "beta": 109.48}, "sites": [["Rb", "2e", 0.2396, 0.25, 0.4426], ["Mn", "2e", 0.7213, 0.25, 0.8259], ["Np", "2e", 0.2645, 0.25, 0.9495], ["S", "2e", 0.9273, 0.25, 0.6724], ["S", "2e", 0.9297, 0.25, 0.0759], ["S", "4f", 0.4757, 0.5094, 0.793]], "relaxed_in": "r²SCAN+rVV10", "starting_structure": "a calculated one from the Alexandria database"}, "values": {"magnetic_order": "ferromagnetic", "kind_of_order_is_decided_in_this_method": false, "net_moment_μB_per_formula_unit": 7.0, "magnetisation_T": 0.47, "site_moments_μB": {"Mn": 3.2, "Np": 3.29, "S1": -0.04, "S2": -0.05, "S3": -0.1}, "spin_polarisation_at_fermi_level_percent": 100, "whole_band_gap_of_the_insulating_spin_eV": 2.29, "with_spin_orbit": {"sizes_of_spin_moments_μB": {"Mn": 3.22, "Np": 3.11}, "net_spin_moment_μB_per_formula_unit": 6.88}, "without_it_on_the_same_k_points": {"sizes_of_spin_moments_μB": {"Mn": 3.2, "Np": 3.29}, "net_spin_moment_μB_per_formula_unit": 7.0}, "list_of_orders": [{"order": "parallel spins", "energy_meV_per_magnetic_atom": 0}, {"order": "spins opposed in none of the Mn–Np pairs at 3.29 Å, none at 3.47 Å, none at 3.73 Å, none of the Np–Np pairs at 6.27 Å and all of the Mn–Mn pairs at 6.47 Å", "energy_meV_per_magnetic_atom": 1.1}, {"order": "spins opposed in none of the Mn–Np pairs at 3.29 Å, none at 3.47 Å, half at 3.73 Å, all of the Np–Np pairs at 6.27 Å and half of the Mn–Mn pairs at 6.47 Å", "energy_meV_per_magnetic_atom": 48}, {"order": "spins opposed in all of the Mn–Np pairs at 3.29 Å, none at 3.47 Å, none at 3.73 Å, none of the Np–Np pairs at 6.27 Å and none of the Mn–Mn pairs at 6.47 Å", "energy_meV_per_magnetic_atom": 102}, {"order": "Mn opposed to Np (spins opposed in all of the Mn–Np pairs at 3.29 Å, all at 3.47 Å, all at 3.73 Å, none of the Np–Np pairs at 6.27 Å and none of the Mn–Mn pairs at 6.47 Å)", "energy_meV_per_magnetic_atom": 153}]}, "ground_state": {"method": "r²SCAN+rVV10", "program": "dft", "energy_above_hull_meV_per_atom": 84}, "notes_on_the_results": {"notes": ["By their coarse meshes of k-points, the list's energies can be several meV off.", "The magnetic order is undecided, since the lowest states are too close to rank with confidence. One of them has opposed spins and no net moment, and the values are for another.", "This is the lowest state found from 20 collinear starts. The list's distances and energies, per Mn or Np atom, are from rougher runs with fewer k-points, on the structure relaxed from parallel spins. With the full k-points, and relaxed only where that promised a gain, the best other state lies 1.1 meV per Mn or Np atom higher. The list leaves out further states, from +73 up.", "It is a half-metal, with its gap in the minority spin. r²SCAN puts the filled 5f levels of neptunium too high and the empty ones too low, which can close a gap, and then makes its magnetic order and spin polarisation unreliable.", "The ground state's bands, in r²SCAN+rVV10, touch or overlap only slightly, and that functional can close a real gap."]}}